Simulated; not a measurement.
{"formula": "CeNiC2", "space_group": "Amm2", "property": "the elastic constants, and the bulk, shear and Young's moduli", "method": {"name": "small strains, starting from the crystal as relaxed in RPBE", "program": "our DFT code", "run_in": "RPBE", "as_run": ["Our DFT code strained the relaxed crystal, in RPBE."], "by_quantity": ["bulk modulus: RPBE, Hill's mean"], "in_general": "The cell is strained slightly along each independent direction, its atoms are relaxed, and the elastic constants are read from the stresses, in the ground state's own method and magnetic order. The moduli are Hill's means for a dense polycrystal at 0 K. They say how a perfect crystal gives at first, and nothing of when it yields or breaks. Our DFT code, VASP or ABINIT gives the forces and stresses, and our own scripts fit the constants to them. Outside our DFT code they also relax the atoms, and they correct VASP's stress for its cutoff."}, "notes": ["Our DFT code strained the relaxed crystal, in RPBE."], "values": {"bulk_modulus_in_GPa": 126, "shear_modulus_in_GPa": 69, "Young's_modulus_in_GPa": 174}, "structure": {"cell": {"a": 3.869, "b": 4.569, "c": 6.07}, "sites": [["Ce", "2a", 0, 0, 0], ["Ni", "2b", 0.5, 0, 0.3946], ["C", "4e", 0.5, 0.1521, 0.7059]], "relaxed_in": "RPBE", "starting_structure": "a calculated one from the Materials Project"}, "notes_on_the_results": {"notes": ["Elastic constants in GPa (atoms relaxed under strains of about 2%, x along a and y in the plane of a and b): C₁₁ = 169, C₁₂ = 55.5, C₁₃ = 75.9, C₂₂ = 292, C₂₃ = 116, C₃₃ = 215, C₄₄ = 100, C₅₅ = 52.5, C₆₆ = 61.7.", "A polycrystal, by Hill's mean: bulk modulus 126 GPa, shear modulus 68.6 GPa, Young's modulus 174 GPa, Poisson's ratio 0.27."]}, "run_times": {"this_calculation": ["Our DFT code, RPBE relaxation in a fixed cell for the elastic constants, 7 runs (8 atoms, 15×15×15 k-mesh, spin-polarised): from 4.5 min (5 steps) to 12 min (6 steps) on 16 vCPUs, summing to 60 min."]}}